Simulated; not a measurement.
{"material": "amorphous SiO₂/largely crystalline HfO₂ with an oxide layer of 50% In and 50% Mo", "family": "dipole layers between amorphous silica and largely crystalline hafnia", "design": {"dopant": "Mo", "codopant": "In", "share": 50}, "added_cations_1e14_per_cm2": {"In": 3.63, "Mo": 3.63}, "method": "Learned potentials made this structure. NEP89 quenched the two films, and PET-MAD relaxed them, and then, with every mass set to 25 u, melted the middle of the stack at 5000 K, held it at 3200 K for 4.5 ps, cooled it to 1400 K in 9 ps and then to 100 K, and relaxed it. r²SCAN at 500 eV (PAW, Γ point, dipole correction) then relaxed it for up to 12 steps, towards 0.12 eV/Å. Atoms tagged 0 stayed where the potentials put them, and those tagged 2 moved as one body. The undoped stacks' and crystalline oxides' values were calculated beforehand in the DFT code, with the same PAW files. A threshold shift is the vacuum step of a blank, which is the same stack with a layer of HfO₂, less this stack's.", "check_against_measurements": "This method missed its check: for six elements, differences between mean shifts were 0.32 V off, where 0.25 was allowed and predicting no change gives 0.44. That supports a large change's direction, and not its size. The other quantities are unchecked. No measured shift was compared for In. No measured shift was compared for Mo.", "limits": "There is no silicon channel, gate metal or fixed charge, and the layer was put at the interface by hand. The potentials have no explicit long-range electrostatics. PET-MAD's energies favour large dipoles more than r²SCAN's do, so it probably exaggerates differences between layers. The slab's free faces can set its gap. The melt's height is fixed by an assumed volume for each oxide, which the added thickness mostly repeats.", "note": "This is one small glass. Its step scatters from glass to glass by 0.6 to 1.2 V, depending on the layer, so only the mean of many is a prediction. A state's shares are as the DFT code divides it among the atoms, and another division would give other shares.", "zero_of_the_shifts": "The blank only adds HfO₂ to HfO₂, which should shift nothing, yet its vacuum step lies 0.26 ± 0.05 V from that of the stack with no layer, for an unknown cause. So the zero of these shifts is unsure by about that much, and those from the blank were mostly more negative than the measured ones. This layer's mean shift is negative from the blank and positive from the stack with no layer, so the calculation doesn't show which way it moves a threshold.", "threshold_shift_of_all_cells_V": {"mean": -0.236, "standard_error": 0.079, "cells": 126, "mean_from_the_stack_with_no_layer": 0.022}, "r2SCAN": {"vacuum_step_hafnia_less_silica_eV": -1.894, "slab_gap_eV": 2.315, "highest_filled_state_shares": {"O": 0.95, "Si": 0.03, "Hf": 0.0, "In": 0.01, "Mo": 0.0}, "lowest_empty_state_shares": {"O": 0.37, "Si": 0.01, "Hf": 0.02, "In": 0.0, "Mo": 0.6}, "threshold_shift_V": 0.053, "largest_force_left_eV_per_angstrom": 0.093, "dopants": {"In": {"effective_coordination_number": 4.6, "oxygen_bond_angstrom": 2.104, "share_of_its_oxygens_on_Si": 0.26, "share_of_its_oxygens_on_Hf": 0.53}, "Mo": {"effective_coordination_number": 4.24, "oxygen_bond_angstrom": 1.798, "share_of_its_oxygens_on_Si": 0.28, "share_of_its_oxygens_on_Hf": 0.44}}, "Si_O_Si_bridges": 42, "oxygens_on_one_Si": 13, "O_O_bonds": 0}, "structure_from_the_learned_potentials": {"cell_angstrom": [10.5, 10.5, 30.0], "elements": "O Si O Si O O Si Si O Si O Si O O O O Si O O O O Si Si O O O Si O O O O O Si O O O O Si O O O O Si O O Si Si Si O O O Si O O Si O O O O O O Si Si O O O O O Si Si Si Si O Hf O O Hf O O O Hf Hf O O O Hf O Hf O Hf O O Hf O O O O Hf O O O O O Hf Hf O O Hf Hf O O Hf Hf O Hf O O Hf O O O O O O O O Hf O Hf O Hf O O O O O O Hf O O O Hf Hf Hf O In O In O O O O Mo O Mo O O Mo O O O O O In O O In Mo O O", "tags": "00111000011111000101011110011001010101110110101111110011011000000000001111222222211212111121222212111111212122222222212111122221112212121111211111111111111111111111111111", "positions_angstrom": [[10.264, 2.8, 5.441], [2.263, 7.018, 6.986], [2.533, 4.823, 16.447], [8.816, 10.494, 11.339], [3.729, 8.238, 10.89], [3.798, 2.827, 8.231], [10.419, 5.594, 7.481], [8.931, 3.667, 5.95], [3.517, 6.931, 5.983], [4.397, 9.228, 11.998], [5.532, 1.848, 9.815], [4.105, 2.607, 9.786], [8.53, 3.98, 12.077], [5.215, 10.191, 11.002], [2.628, 7.058, 8.566], [5.298, 7.05, 7.807], [6.586, 6.3, 8.399], [8.526, 9.109, 12.173], [7.691, 7.498, 8.464], [8.959, 6.859, 10.776], [1.378, 5.684, 6.803], [8.907, 6.116, 17.434], [2.808, 0.651, 13.971], [9.007, 2.539, 9.887], [6.361, 2.171, 12.784], [4.754, 1.205, 6.289], [3.985, 2.627, 6.626], [7.62, 0.187, 10.235], [1.731, 1.506, 13.128], [5.816, 10.239, 8.26], [1.142, 0.468, 6.072], [5.379, 8.572, 13.064], [9.658, 3.0, 8.512], [10.442, 0.064, 10.926], [2.437, 2.69, 6.078], [2.732, 3.842, 12.475], [10.167, 6.987, 8.258], [8.625, 7.49, 12.259], [4.37, 4.055, 10.426], [3.296, 10.018, 12.924], [7.506, 3.908, 5.164], [1.209, 8.208, 10.465], [6.073, 0.313, 9.794], [3.308, 9.922, 7.382], [0.436, 2.995, 11.492], [5.055, 7.336, 6.219], [0.399, 9.465, 9.842], [9.04, 7.509, 9.281], [6.352, 5.787, 9.867], [8.839, 1.363, 12.225], [9.391, 9.04, 9.449], [3.654, 4.867, 11.633], [1.452, 8.335, 6.478], [1.031, 9.946, 8.478], [2.583, 7.368, 10.175], [2.84, 1.981, 10.645], [5.306, 8.948, 5.996], [2.662, 5.968, 10.989], [7.347, 6.634, 12.786], [5.923, 6.235, 5.354], [10.247, 4.506, 8.664], [1.723, 9.815, 7.056], [6.281, 4.722, 5.925], [6.855, 5.044, 7.414], [4.933, 3.802, 5.997], [8.547, 2.899, 7.333], [9.44, 5.187, 6.26], [0.447, 2.175, 7.926], [0.943, 2.064, 6.357], [4.836, 10.209, 6.954], [1.916, 2.548, 11.909], [9.335, 2.735, 11.487], [10.001, 3.149, 19.285], [2.305, 6.249, 20.677], [0.65, 6.425, 24.773], [0.645, 8.866, 24.834], [9.4, 2.478, 24.411], [2.396, 6.474, 22.814], [4.146, 6.424, 24.771], [2.397, 1.226, 22.83], [2.396, 7.72, 24.403], [0.845, 3.815, 18.004], [7.761, 5.317, 21.087], [9.397, 9.199, 23.021], [4.258, 10.297, 21.17], [5.899, 2.478, 24.412], [4.515, 7.682, 20.385], [5.882, 4.652, 17.01], [3.191, 7.827, 16.738], [3.591, 8.432, 18.598], [5.894, 6.478, 22.813], [5.871, 0.877, 19.365], [0.649, 5.061, 23.296], [2.397, 3.944, 23.015], [7.648, 8.867, 24.836], [0.648, 3.623, 24.83], [1.038, 6.824, 15.47], [9.397, 7.722, 24.404], [8.004, 2.538, 20.752], [2.28, 2.249, 18.907], [7.507, 10.5, 21.189], [4.772, 3.06, 17.55], [4.013, 2.425, 20.842], [9.181, 6.887, 20.745], [4.147, 10.313, 23.312], [0.487, 5.726, 21.224], [9.4, 6.474, 22.817], [3.917, 3.711, 19.273], [7.649, 10.314, 23.314], [5.899, 3.949, 23.017], [7.649, 1.181, 24.789], [2.398, 2.476, 24.412], [0.647, 10.313, 23.313], [9.401, 3.944, 23.013], [7.651, 5.061, 23.293], [0.651, 1.179, 24.789], [4.146, 8.865, 24.832], [8.183, 4.013, 19.376], [4.149, 1.179, 24.788], [0.824, 0.294, 21.198], [0.81, 2.382, 16.699], [6.53, 0.992, 15.472], [1.964, 7.718, 19.525], [5.899, 9.203, 23.025], [7.651, 3.623, 24.827], [5.898, 1.23, 22.83], [5.897, 7.721, 24.403], [9.664, 8.652, 19.812], [1.542, 0.683, 17.249], [4.835, 5.593, 18.58], [4.147, 5.06, 23.295], [2.396, 9.199, 23.021], [7.2, 7.673, 20.462], [9.398, 1.225, 22.831], [5.471, 9.067, 18.43], [7.646, 6.426, 24.767], [3.176, 6.493, 13.995], [2.637, 0.901, 20.497], [2.208, 4.827, 19.217], [9.104, 7.727, 17.438], [4.147, 3.622, 24.828], [5.807, 6.066, 20.414], [6.077, 1.993, 20.938], [5.982, 9.342, 20.295], [4.032, 1.758, 14.247], [6.884, 4.909, 11.529], [9.804, 7.096, 13.331], [9.521, 1.15, 20.618], [4.07, 5.172, 21.149], [6.113, 3.801, 15.057], [8.022, 10.24, 17.823], [2.782, 10.259, 18.716], [10.062, 6.001, 14.814], [10.428, 4.484, 14.226], [2.926, 6.361, 15.715], [10.398, 0.482, 18.761], [0.323, 9.569, 16.845], [9.543, 9.412, 18.123], [4.999, 6.078, 15.758], [5.006, 5.257, 12.48], [10.176, 5.146, 16.922], [8.432, 6.109, 15.675], [2.385, 0.248, 15.463], [6.549, 1.308, 17.52], [7.438, 3.172, 17.662], [6.011, 3.854, 19.966], [5.504, 6.762, 13.854], [5.781, 2.196, 14.369], [9.419, 5.806, 19.096], [7.393, 5.64, 17.962]]}, "structure_after_r2SCAN": {"cell_angstrom": [10.5, 10.5, 30.0], "elements": "O Si O Si O O Si Si O Si O Si O O O O Si O O O O Si Si O O O Si O O O O O Si O O O O Si O O O O Si O O Si Si Si O O O Si O O Si O O O O O O Si Si O O O O O Si Si Si Si O Hf O O Hf O O O Hf Hf O O O Hf O Hf O Hf O O Hf O O O O Hf O O O O O Hf Hf O O Hf Hf O O Hf Hf O Hf O O Hf O O O O O O O O Hf O Hf O Hf O O O O O O Hf O O O Hf Hf Hf O In O In O O O O Mo O Mo O O Mo O O O O O In O O In Mo O O", "tags": "00111000011111000101011110011001010101110110101111110011011000000000001111222222211212111121222212111111212122222222212111122221112212121111211111111111111111111111111111", "positions_angstrom": [[10.264, 2.8, 5.441], [2.263, 7.018, 6.986], [2.623, 5.035, 16.371], [8.812, 10.542, 11.334], [3.741, 8.297, 10.837], [3.798, 2.827, 8.231], [10.419, 5.594, 7.481], [8.931, 3.667, 5.95], [3.517, 6.931, 5.983], [4.418, 9.302, 11.919], [5.603, 1.934, 9.758], [4.148, 2.645, 9.773], [8.683, 4.093, 12.01], [5.182, 10.315, 10.946], [2.628, 7.058, 8.566], [5.298, 7.05, 7.807], [6.586, 6.3, 8.399], [8.504, 9.148, 12.15], [7.691, 7.498, 8.464], [9.017, 6.906, 10.752], [1.378, 5.684, 6.803], [8.992, 6.38, 17.326], [2.973, 0.758, 13.905], [9.016, 2.534, 9.886], [6.429, 2.674, 12.458], [4.754, 1.205, 6.289], [3.985, 2.627, 6.626], [7.625, 0.225, 10.227], [1.818, 1.578, 13.148], [5.816, 10.239, 8.26], [1.142, 0.468, 6.072], [5.459, 8.678, 12.947], [9.658, 3.0, 8.512], [10.433, 0.082, 10.928], [2.437, 2.69, 6.078], [2.738, 3.906, 12.446], [10.167, 6.987, 8.258], [8.605, 7.526, 12.199], [4.359, 4.113, 10.382], [3.339, 10.066, 12.888], [7.506, 3.908, 5.164], [1.207, 8.245, 10.471], [6.095, 0.383, 9.754], [3.308, 9.922, 7.382], [0.492, 2.957, 11.443], [5.055, 7.336, 6.219], [0.385, 9.486, 9.838], [9.047, 7.538, 9.256], [6.41, 5.771, 9.872], [8.84, 1.416, 12.224], [9.384, 9.075, 9.415], [3.65, 4.926, 11.591], [1.452, 8.335, 6.478], [1.031, 9.946, 8.478], [2.578, 7.416, 10.157], [2.923, 1.993, 10.666], [5.306, 8.948, 5.996], [2.65, 6.026, 10.977], [7.351, 6.631, 12.696], [5.923, 6.235, 5.354], [10.247, 4.506, 8.664], [1.723, 9.815, 7.056], [6.281, 4.722, 5.925], [6.855, 5.044, 7.414], [4.933, 3.802, 5.997], [8.547, 2.899, 7.333], [9.44, 5.187, 6.26], [0.447, 2.175, 7.926], [0.943, 2.064, 6.357], [4.836, 10.209, 6.954], [1.974, 2.582, 11.892], [9.387, 2.772, 11.468], [10.218, 3.407, 19.13], [2.554, 6.541, 20.447], [0.907, 6.772, 24.544], [0.902, 9.214, 24.606], [9.657, 2.826, 24.183], [2.653, 6.822, 22.586], [4.402, 6.771, 24.543], [2.654, 1.574, 22.602], [2.653, 8.068, 24.175], [1.046, 4.072, 17.807], [7.996, 5.642, 20.887], [9.653, 9.546, 22.792], [4.562, 10.664, 20.933], [6.156, 2.826, 24.183], [4.794, 8.022, 20.096], [6.105, 4.982, 16.813], [3.281, 8.069, 16.479], [3.817, 8.718, 18.304], [6.15, 6.826, 22.585], [6.166, 1.197, 19.07], [0.906, 5.409, 23.067], [2.654, 4.292, 22.786], [7.905, 9.214, 24.608], [0.904, 3.971, 24.602], [1.069, 6.931, 15.322], [9.654, 8.07, 24.176], [8.204, 2.845, 20.6], [2.485, 2.508, 18.657], [7.75, 10.81, 20.944], [5.016, 3.374, 17.322], [4.231, 2.744, 20.595], [9.418, 7.213, 20.539], [4.404, 10.661, 23.084], [0.73, 6.076, 21.004], [9.657, 6.822, 22.589], [4.135, 4.021, 19.032], [7.905, 10.662, 23.086], [6.156, 4.297, 22.788], [7.905, 1.529, 24.56], [2.655, 2.824, 24.184], [0.904, 10.661, 23.084], [9.658, 4.292, 22.784], [7.908, 5.408, 23.065], [0.908, 1.527, 24.56], [4.402, 9.212, 24.604], [8.396, 4.289, 19.226], [4.405, 1.526, 24.559], [1.068, 0.613, 20.97], [0.973, 2.641, 16.505], [6.813, 1.353, 15.139], [2.228, 7.976, 19.256], [6.155, 9.55, 22.796], [7.908, 3.971, 24.598], [6.155, 1.578, 22.602], [6.153, 8.068, 24.175], [9.904, 8.921, 19.527], [1.719, 0.972, 17.126], [4.976, 5.882, 18.346], [4.404, 5.408, 23.067], [2.653, 9.547, 22.793], [7.451, 8.001, 20.209], [9.655, 1.573, 22.603], [5.687, 9.374, 18.122], [7.902, 6.774, 24.538], [3.209, 6.611, 13.841], [2.883, 1.2, 20.278], [2.388, 5.061, 19.08], [9.253, 7.971, 17.154], [4.404, 3.969, 24.6], [6.071, 6.384, 20.117], [6.274, 2.276, 20.687], [6.237, 9.652, 19.987], [4.242, 1.856, 13.998], [6.882, 4.799, 11.512], [9.748, 7.153, 13.32], [9.736, 1.442, 20.383], [4.343, 5.511, 20.915], [6.153, 4.065, 14.848], [8.232, 10.52, 17.532], [3.008, 10.527, 18.54], [10.059, 6.056, 14.766], [10.434, 4.558, 14.154], [2.951, 6.561, 15.554], [10.574, 0.745, 18.529], [0.554, 9.806, 16.624], [9.744, 9.659, 17.841], [5.054, 6.289, 15.629], [4.998, 5.32, 12.424], [10.247, 5.366, 16.79], [8.374, 6.145, 15.646], [2.693, 0.446, 15.443], [6.844, 1.649, 17.219], [7.707, 3.526, 17.434], [6.238, 4.147, 19.726], [5.538, 6.863, 13.71], [5.924, 2.494, 14.088], [9.632, 6.095, 18.919], [7.487, 5.997, 18.001]]}, "run_times": ["melt and quench of 2 cells with the learned potential PET-MAD, 64 runs (170 atoms): 1,964 to 9,350 s each on 4 vCPUs (AMD EPYC, Intel Xeon).", "r²SCAN relaxation, 128 runs (170 atoms): 116 to 1,309 s each on 16 vCPUs (AMD EPYC, Intel Xeon).", "HSE06 single point, 4 runs (170 atoms): 805 to 995 s each on 16 vCPUs (Intel Xeon)."]}